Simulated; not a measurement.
{"formula": "Ba2Ca2BiAsO", "space_group": "I4mm", "property": "Seebeck coefficient against doping and temperature", "of": {"carriers": "holes"}, "method": {"name": "Boltzmann equation at a constant relaxation time, on r²SCAN's bands with spin–orbit coupling and without rVV10", "program": "The DFT code and BoltzTraP2 26.3.1", "known_error": "In our tests on 18 doped crystals with gaps under 1 eV in r²SCAN, it missed 76 measured coefficients by 24 μV/K in the median, and nine in ten by under 100. Our checks add no k-points between the lines that a note describes, so a value can occasionally be off by several times what they show, above all where many bands cross near an edge, as in a supercell."}, "notes": ["The undoped values hang on the gap, and the coefficient above all on the assumption that electrons and holes have the same relaxation time. At 300 K they hold only for a perfect crystal, since a real one's defects can outnumber so few carriers.", "Each mass is that of one parabolic band with as many holes and the same conductivity or Seebeck coefficient. Those are of the holes alone, and count the undoped crystal's own among them.", "While one sign of carrier conducts, the coefficient depends on how the relaxation time changes with energy, and not on its length. The second set of values has scattering in proportion to the density of states, which in doped crystals missed measurements by more, nearly always falling short, and sometimes had the wrong sign.", "The highest power factor is sought among the dopings of 10¹⁷ to 10²¹ per cm³ that give the coefficient the carriers' own sign, and leave the Fermi level within 0.5 eV of the gap.", "Doping only moves the Fermi level in the static crystal's bands, which is crude at 10²¹ per cm³. Phonon drag and polarons are left out, and whether the crystal can be so doped or so heated isn't calculated.", "The remaining notes are on the crystal's structure and ground state.", "The ground state's two gaps alone don't show whether spin–orbit coupling has inverted the bands.", "Without spin–orbit coupling, the gap in r²SCAN+rVV10 of a compound of Pb, Bi or Po can be far wider than the real one, as it is in PbTe and Bi₂Te₃.", "With spin–orbit coupling a gap in r²SCAN+rVV10 is usually too narrow, unless the bands are inverted, so it needn't be nearer the real one than the gap without."], "caution": "Some of these results are doubtful; see the notes after them.", "structure": {"cell": {"a": 4.805, "c": 17.483}, "sites": [["Ba", "2a", 0, 0, 0], ["Ba", "2a", 0, 0, 0.3368], ["Ca", "4b", 0, 0.5, 0.1577], ["Bi", "2a", 0, 0, 0.7905], ["As", "2a", 0, 0, 0.5391], ["O", "2a", 0, 0, 0.1545]], "relaxed_in": "r²SCAN+rVV10", "starting_structure": "a calculated one from the Open Quantum Materials Database"}, "values": {"net_doping_per_cm3": [1e+18, 1e+19, 1e+20, 1e+21], "seebeck_coefficient_microvolt_per_K": {"300 K": [358, 181, 56, null], "600 K": [98, 250, 103, null], "900 K": [11, 145, 139, null]}, "seebeck_coefficient_with_scattering_by_density_of_states_microvolt_per_K": {"300 K": [283, 111, 29, null], "600 K": [-15, 170, 58, null], "900 K": [-47, 52, 82, null]}, "seebeck_coefficient_by_axis_microvolt_per_K": {"a": {"300 K": [358, 182, 56, null], "600 K": [106, 252, 104, null], "900 K": [17, 150, 139, null]}, "c": {"300 K": [317, 133, -32, null], "600 K": [-207, 118, 8, null], "900 K": [-209, -138, 97, null]}}, "conductivity_over_relaxation_time_1e18_per_ohm_m_s": {"300 K": [0.13, 1.2, 8.0, null], "600 K": [0.31, 0.98, 7.3, null], "900 K": [1.1, 1.3, 6.4, null]}, "conductivity_over_relaxation_time_by_axis_1e18_per_ohm_m_s": {"a": {"300 K": [0.19, 1.7, 12, null], "600 K": [0.46, 1.4, 11, null], "900 K": [1.6, 1.9, 9.6, null]}, "c": {"300 K": [0.0068, 0.055, 0.1, null], "600 K": [0.024, 0.032, 0.094, null], "900 K": [0.085, 0.061, 0.091, null]}}, "undoped_seebeck_coefficient_microvolt_per_K": {"300 K": -16, "600 K": -9, "900 K": -8}, "undoped_seebeck_coefficient_with_scattering_by_density_of_states_microvolt_per_K": {"300 K": -153, "600 K": -92, "900 K": -58}, "undoped_seebeck_coefficient_by_axis_microvolt_per_K": {"a": {"300 K": -6, "600 K": -1, "900 K": -2}, "c": {"300 K": -302, "600 K": -260, "900 K": -212}}, "undoped_conductivity_over_relaxation_time_1e18_per_ohm_m_s": {"300 K": 0.012, "600 K": 0.3, "900 K": 1.1}, "undoped_conductivity_over_relaxation_time_by_axis_1e18_per_ohm_m_s": {"a": {"300 K": 0.017, "600 K": 0.44, "900 K": 1.6}, "c": {"300 K": 0.0012, "600 K": 0.029, "900 K": 0.09}}, "undoped_carriers_of_each_sign_per_cm3": {"300 K": 4.2e+16, "600 K": 1.4e+18, "900 K": 6.6e+18}, "fermi_level_below_the_valence_band_top_eV": {"300 K": [-0.04, 0.03, 0.16, null], "600 K": [-0.12, -0.03, 0.14, null], "900 K": [-0.13, -0.08, 0.11, null]}, "conductivity_mass_in_electron_masses": {"300 K": [0.22, 0.24, 0.35, null], "600 K": [0.29, 0.3, 0.39, null], "900 K": [0.36, 0.37, 0.44, null]}, "seebeck_mass_in_electron_masses": {"300 K": [0.35, 0.38, 0.4, null], "600 K": [0.4, 0.4, 0.4, null], "900 K": [0.41, 0.41, 0.41, null]}, "highest_power_factor_over_relaxation_time_1e10_W_per_m_K2_s": {"300 K": 4.1, "600 K": 9.0, "900 K": 13}, "doping_at_that_power_factor_per_cm3": {"300 K": 2e+19, "600 K": 4e+19, "900 K": 9e+19}, "seebeck_coefficient_at_that_power_factor_microvolt_per_K": {"300 K": 133, "600 K": 158, "900 K": 148}, "gap_of_these_bands_eV": 0.24}, "ground_state": {"method": "r²SCAN+rVV10", "program": "dft", "energy_above_hull_meV_per_atom": 13, "magnetic_order": "none"}, "notes_on_the_results": {"notes": ["The undoped crystal's own electrons and holes change the coefficient by 10 μV/K or more up to 10¹⁹ per cm³ at 600 K and up to 10¹⁹ at 900 K, and the second set's often at heavier doping and lower temperature too. Those values hang on the gap, and on giving electrons and holes the same relaxation time. r²SCAN usually makes a gap too narrow. HSE06 gives these bands a gap of 0.39 eV.", "The bands have a gap of 0.24 eV, against a gap of 0.68 eV without spin–orbit coupling.", "Within 0.3 eV of their top, the valence bands have maxima at the zone-boundary point k = (0, 0, 1) (one valley). Here k is in the reciprocal axes of the conventional cell. Valleys with a barrier of under 15 meV between them count as one. Where two bands cross, the interpolation can make the crossing look like a valley.", "The sums count the calculated bands' states within 1.2 eV of the band edges, with BoltzTraP2's limit on the Fermi function's argument (fd._FD_XMAX) set to 60. For the second set, our script finds the mean squared velocity at each energy in bins of 0.005 meV, on up to eight randomly shifted k-meshes.", "BoltzTraP2 interpolated the bands from 166 k-points that symmetry leaves distinct, and misses further points near the edges by about 1 meV. The crystal's lattice planes lie up to 8.7 Å apart, so each k-point near a band edge was put on a line of 12 across the zone, at right angles to those planes. As a check, the sums were repeated with lines of half as many, and with a Fourier series that is smoother from one line to the next, and on a coarser mesh of the interpolated bands, each time with other random shifts. That changes the given tables of Seebeck coefficients and conductivities by 5% or less, with a coefficient's size taken as at least 86 μV/K and at most 500.", "A null Seebeck coefficient at one doping is where the Fermi level would lie over 0.5 eV beyond the gap, which wasn't calculated.", "The values without an axis are for grains of all orientations side by side. It can conduct under 5% as well along c as it does at best, so the coefficient there is of little use, and a few carriers of the other sign can set it."]}, "run_times": {"this_property": ["r²SCAN single point, 2 runs (7 atoms): 8 s (75 k-points) and 14 s (243 k-points) on 4 vCPUs (AMD EPYC).", "r²SCAN single point with band energies, 6 runs (7 atoms, 147 k-points): from 8 s (bands at 6 k-points) to 66 s (bands at 66 k-points) on 4 vCPUs (AMD EPYC), summing to 2.1 min.", "r²SCAN+SOC single point with band energies, 4 runs (7 atoms, 100 k-points): from 6 s (bands at 15 k-points) to 9 s (bands at 43 k-points) on 16 vCPUs (AMD EPYC), summing to 31 s.", "r²SCAN+SOC single point with band energies (7 atoms, 100 k-points, bands at 69 k-points): 66 s on 4 vCPUs (Intel Xeon).", "BoltzTraP2, band interpolation and Boltzmann transport, 4 runs (7 atoms, 12 bands): from 19 s to 55 s (both of those: 166 irreducible k-points) on 4 vCPUs (AMD EPYC), summing to 2.4 min.", "BoltzTraP2, band interpolation and search for valleys (7 atoms, 12 bands, 103 irreducible k-points): 6 s on 4 vCPUs (Intel Xeon).", "Together these used 33 vCPU-minutes."]}}